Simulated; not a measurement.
{"formula": "Sc3Hf3TiN8", "space_group": "R-3m", "property": "orbital make-up of the electronic states", "method": {"name": "r²SCAN, with Löwdin's projections of the states", "program": "our DFT code", "known_error": "In our tests on 61 crystals, our DFT code and VASP agreed within 0.05 eV on a centre and 1 point on a share nine times in ten, but another choice of orbitals often changes a share by 10 to 60% of itself, and typically moves a centre by 0.1 eV, or by 0.3 for an early metal's d and 0.7 for a metal's p."}, "notes": ["Our DFT code projects the states on free atoms' orbitals, made orthogonal by Löwdin's method, and our own script averages over energy, so counts and shares are approximate.", "A shell's centre is the mean energy of the middle 80% of its filled states, over all its element's atoms, and its marks are the means around their 10% and 90% points. Its count includes its share of the bonds, so a formally empty shell has one too.", "What a shell has below the lowest energy that is counted, as in the 2s bands of N, O and F, is left out, so its count can be short.", "Energies are from the Fermi level, and states are counted down to −12 eV. A shell may have gaps between its marks, so its centre is a mean and needn't be a level. Weight in a distant band can pull a mark far out, and the centre too.", "Densities of states are of both spins, and are converged to about 5%, except beside narrow peaks and in dips. Those at the Fermi level are averaged over about 0.1 eV, so beside a steep edge they take in its tail.", "The rest of the states lies in shells that aren't named, such as most elements' outer s, or in no orbital, as between the atoms. Most metals' empty p shells aren't projected on, so their neighbours' counts and shares take in part of that weight.", "The d shell of Sc is wide enough to take in part of the neighbours' states, so its weight in the filled states and at the Fermi level can be too high.", "These states are calculated without spin–orbit coupling, which would split Hf 5d."], "structure": {"cell": {"a": 6.297, "c": 15.493}, "sites": [["Sc", "9d", 0.5, 0, 0.5], ["Hf", "9e", 0.5, 0, 0], ["Ti", "3a", 0, 0, 0], ["N", "6c", 0, 0, 0.2513], ["N", "18h", 0.1581, 0.8419, 0.0762]], "relaxed_in": "r²SCAN", "starting_structure": "a calculated one from the Alexandria database"}, "values": {"filled_shells": {"Sc 3d": {"electrons_per_atom": 1.4, "centre_eV": -3.75, "lower_mark_eV": -5.7, "upper_mark_eV": -1.3}, "Hf 5d": {"electrons_per_atom": 2.1, "centre_eV": -4.37, "lower_mark_eV": -6.1, "upper_mark_eV": -1.9}, "Ti 3d": {"electrons_per_atom": 2.2, "centre_eV": -3.98, "lower_mark_eV": -5.6, "upper_mark_eV": -2.7}, "N 2p": {"electrons_per_atom": 4.2, "centre_eV": -3.92, "lower_mark_eV": -5.7, "upper_mark_eV": -2.1}}, "states_at_the_fermi_level_per_eV_per_atom": 0.11, "mean_states_per_eV_per_atom_in_ranges_from_the_fermi_level": {"−1.5 to 0 eV": 0.078, "−0.3 to 0 eV": 0.11, "0 to 0.3 eV": 0.13, "0 to 1.5 eV": 0.22}, "shares_at_the_fermi_level_percent": {"Sc 3d": 38, "Hf 5d": 36, "N 2p": 17, "Ti 3d": 6, "the rest": 2}, "states_at_the_fermi_level_per_eV_per_atom_of_its_element": {"Sc 3d": 0.22, "Hf 5d": 0.21, "Ti 3d": 0.096, "N 2p": 0.037}}, "ground_state": {"method": "r²SCAN", "program": "our DFT code", "energy_above_hull_meV_per_atom": 47, "magnetic_order": "none"}, "notes_on_the_results": {"notes": ["Within 1.5 eV of the Fermi level the density of states, per eV and atom and averaged over about 0.1 eV, is highest (0.52) at the upper end of that range. Within 1.5 eV of the Fermi level it is lowest (0.009) at −1.00 eV."]}, "run_times": {"this_property": ["Our DFT code, r²SCAN single point with density of states (15 atoms, 7×7×7 k-mesh, 13×13×13 k-mesh for the density of states): 32 s on 16 vCPUs (AMD EPYC)."]}}